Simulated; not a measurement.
{"formula": "LaPdSb2", "space_group": "P4/nmm", "property": "Mössbauer parameters", "of": {"nucleus": "121Sb"}, "method": {"name": "r²SCAN+rVV10", "program": "dft", "known_error": "In our tests its isomer shifts missed 16 measured ones by 0.5 mm/s on average, and its quadrupole couplings missed 83 measured ones of various elements, three of them Sb's, by 10% in the median."}, "notes": ["The parameters are for atoms at rest. Velocities are for the γ ray of 37.13 keV. The coupling is eQVzz, for the ground level's tabulated quadrupole moment Q of −543 mb (Stone, IAEA, INDC(NDS)-0833, 2021). A site's number counts its element's sites in the structure's order.", "The isomer shift is against InSb, from the density at the nucleus by a straight line that is fitted to the measured shifts of 16 sites. In our tests that line put InSb itself at +0.47 mm/s, and not at zero. How well it ranks similar crystals hasn't been tested.", "Spin–orbit coupling is left out, which can move the gradients at and beside Sb. In our tests it moved some heavy elements' by next to nothing, and Bi's in Bi₂Se₃ by over half."], "structure": {"origin_choice": 2, "cell": {"a": 4.502, "c": 10.105}, "sites": [["La", "2c", 0.25, 0.25, 0.2492], ["Pd", "2a", 0.75, 0.25, 0], ["Sb", "2b", 0.75, 0.25, 0.5], ["Sb", "2c", 0.25, 0.25, 0.8557]], "relaxed_in": "r²SCAN+rVV10", "starting_structure": "a calculated one from the Materials Project"}, "values": {"sites": {"Sb1": {"isomer_shift_mm_per_s": -1.19, "quadrupole_coupling_mm_per_s": 17.39, "Vzz_1e21_V_per_m2": -39.7, "asymmetry": 0, "Vzz_axis": "along c"}, "Sb2": {"isomer_shift_mm_per_s": 1.03, "quadrupole_coupling_mm_per_s": -4.07, "Vzz_1e21_V_per_m2": 9.28, "asymmetry": 0, "Vzz_axis": "along c"}}, "mean_isomer_shift_mm_per_s": -0.08}, "ground_state": {"method": "r²SCAN+rVV10", "program": "dft", "energy_above_hull_meV_per_atom": 10, "magnetic_order": "none"}, "notes_on_the_results": {"notes": ["By Löwdin's projections, Sb1's valence shell holds 1.68 s and 3.38 p electrons, of which the p orbital along the axis of Vzz holds 1.38 electrons, and the two across it 1.00 each on average; Sb2's valence shell holds 1.55 s and 3.57 p electrons, of which the p orbital along the axis of Vzz holds 1.15 electrons, and the two across it 1.21 each on average. These counts move charge from anions to cations, so they compare only between sites with like neighbours, and to about 0.03 electron. In our tests such counts followed large changes of a gradient, but not always those of about 10%. In a few test crystals an s electron was worth about −19 mm/s of shift, and a p electron +1."]}, "run_times": {"this_property": ["r²SCAN+rVV10 single point with electric field gradients, 2 runs (8 atoms): 9 s (968 k-points) and 17 s (1,960 k-points) on 16 vCPUs (AMD EPYC).", "r²SCAN+rVV10 single point (8 atoms, 432 k-points): 26 s on 4 vCPUs (AMD EPYC).", "Together these used 8.7 vCPU-minutes."]}}